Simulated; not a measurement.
{"formula": "Cu(SeO2)2(AsF6)2", "space_group": "C2", "property": "magnetic ground state among collinear orders", "method": {"name": "r²SCAN", "program": "dft", "known_error": "On insulators without a U in our tests, it told rightly whether a magnet has a net moment or is an antiferromagnet in 124 of 135, missed measured ordered moments by 0.4 μB on average, and gave an order to 9 of 22 that really have none. Its competing phases and elements may have used any of our builds. Put on one zero, their energies agreed within 0.13 meV per atom in nine of ten, but about one magnetic run in fifty ended in another state."}, "notes": ["The moments are spins alone, and a site's is that within a sphere whose radius is about 0.4 of its atom's shortest bond.", "A label such as Cu1 counts that element's sites, in the structure's order.", "r²SCAN binds monovalent Cu in oxides too weakly against divalent Cu and the metal, by about 0.1 eV for each Cu atom in our test against measurement. So it makes Cu₂O unstable against CuO and Cu, though the real one is stable."], "caution": "Some of these results are doubtful; see the notes after them.", "structure": {"cell": {"a": 14.616, "b": 8.917, "c": 11.74, "beta": 127.97}, "sites": [["Cu", "2a", 0, 0, 0], ["Cu", "2b", 0, 0.2528, 0.5], ["As", "4c", 0.0941, 0.3197, 0.8964], ["As", "4c", 0.2127, 0.5635, 0.6121], ["Se", "4c", 0.0718, 0.7973, 0.8194], ["Se", "4c", 0.2336, 0.0409, 0.683], ["O", "4c", 0.0266, 0.8424, 0.9127], ["O", "4c", 0.1049, 0.0972, 0.5394], ["O", "4c", 0.106, 0.944, 0.7745], ["O", "4c", 0.2013, 0.6737, 0.2028], ["F", "4c", 0.0227, 0.1547, 0.9005], ["F", "4c", 0.0273, 0.4239, 0.1673], ["F", "4c", 0.036, 0.2663, 0.7214], ["F", "4c", 0.1188, 0.5924, 0.4262], ["F", "4c", 0.1197, 0.412, 0.5875], ["F", "4c", 0.1304, 0.6817, 0.6334], ["F", "4c", 0.149, 0.3536, 0.0726], ["F", "4c", 0.1622, 0.472, 0.8897], ["F", "4c", 0.1974, 0.0252, 0.2029], ["F", "4c", 0.2009, 0.2088, 0.3653], ["F", "4c", 0.2105, 0.9349, 0.4093], ["F", "4c", 0.2153, 0.209, 0.9623]], "relaxed_in": "r²SCAN", "starting_structure": "a calculated one from the Open Quantum Materials Database"}, "values": {"magnetic_order": "ferromagnetic", "kind_of_order_is_decided_in_this_method": false, "net_moment_μB_per_formula_unit": 1.0, "magnetisation_T": 0.039, "site_moments_μB": {"Cu1": 0.74, "Cu2": 0.72, "O1": 0.06, "O2": 0.07}, "list_of_orders_from_another_structure_or_filling": [{"order": "parallel spins", "energy_meV_per_magnetic_atom": 0}, {"order": "spins opposed in 1/4 of the Cu–Cu pairs at 6.30 Å", "energy_meV_per_magnetic_atom": 0.3}, {"order": "spins opposed in half of the Cu–Cu pairs at 6.30 Å", "energy_meV_per_magnetic_atom": 0.5}, {"order": "spins opposed in 3/4 of the Cu–Cu pairs at 6.30 Å", "energy_meV_per_magnetic_atom": 0.8}, {"order": "spins opposed in all of the Cu–Cu pairs at 6.30 Å", "energy_meV_per_magnetic_atom": 1.0}]}, "ground_state": {"method": "r²SCAN", "program": "dft", "energy_above_hull_meV_per_atom": 14}, "notes_on_the_results": {"notes": ["By their coarse meshes of k-points, the list's energies can be several meV off.", "The runs in the list of orders had another structure, spin state or filling of the orbitals than the ground state, so their energies don't measure the coupling of its spins.", "The crystal's relaxation began in space group Fdd2 with 42 atoms in the primitive cell, and didn't keep that symmetry.", "The magnetic order is undecided, since the lowest states are too close to rank with confidence. One of them has opposed spins and no net moment, and the values are for another.", "This is the lowest state found from nine collinear starts. The list's distances and energies, per Cu, are from rougher runs with fewer k-points, on the structure to which parallel spins first relaxed. With the two compared states relaxed and with the full k-points, the best other state lies 0.2 meV per Cu higher. The list leaves out the state without moments, which lies at +561.", "Parallel spins gain 52 meV per Cu by a distortion that changes the crystal's symmetry, to which an opposed order led, and the comparison allows for that.", "Without a U, the gap in r²SCAN of a compound with moments on an open d shell can be several times too narrow."]}}